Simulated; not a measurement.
{"formula": "WFeB4", "space_group": "P-6m2", "property": "orbital make-up of the electronic states", "method": {"name": "r²SCAN, with Löwdin's projections of the states", "program": "our DFT code", "known_error": "In our tests on 61 crystals, our DFT code and VASP agreed within 0.05 eV on a centre and 1 point on a share nine times in ten, but another choice of orbitals often changes a share by 10 to 60% of itself, and typically moves a centre by 0.1 eV, or by 0.3 for an early metal's d and 0.7 for a metal's p."}, "notes": ["Our DFT code projects the states on free atoms' orbitals, made orthogonal by Löwdin's method, and our own script averages over energy, so counts and shares are approximate.", "A shell's centre is the mean energy of the middle 80% of its filled states, over all its element's atoms, and its marks are the means around their 10% and 90% points. Its count includes its share of the bonds, so a formally empty shell has one too.", "Energies are from the Fermi level, and states are counted down to −12 eV, or −17 for W 5d and B 2p. A shell may have gaps between its marks, so its centre is a mean and needn't be a level. Weight in a distant band can pull a mark far out, and the centre too.", "Densities of states are of both spins, and are converged to about 5%, except beside narrow peaks and in dips. Those at the Fermi level are averaged over about 0.1 eV, so beside a steep edge they take in its tail.", "The rest of the states lies in shells that aren't named, such as most elements' outer s, or in no orbital, as between the atoms. Most metals' empty p shells aren't projected on, so their neighbours' counts and shares take in part of that weight.", "These states are calculated without spin–orbit coupling, which would split W 5d.", "The remaining notes are on the crystal's structure and ground state.", "r²SCAN puts the magnetic metals Cr, Fe and Co too low in energy beside many of their compounds, so one that has been made can seem unstable, most of all where that element is among its competing phases.", "r²SCAN can give a metal moments that are too large, or that the real one lacks, and can choose the wrong order."], "structure": {"cell": {"a": 2.887, "c": 7.256}, "sites": [["W", "1a", 0, 0, 0], ["Fe", "1d", "1/3", "2/3", 0.5], ["B", "2g", 0, 0, 0.31], ["B", "2h", "1/3", "2/3", 0.2202]], "relaxed_in": "r²SCAN", "starting_structure": "a guess, made by putting other elements into another crystal's structure, and relaxing or resizing it with learned potentials"}, "values": {"filled_shells": {"W 5d": {"electrons_per_atom": 4.8, "centre_eV": -3.3, "lower_mark_eV": -7.4, "upper_mark_eV": -0.8}, "Fe 3d": {"electrons_per_atom": 6.7, "centre_eV": -2.68, "lower_mark_eV": -5.3, "upper_mark_eV": -0.8}, "B 2p": {"electrons_per_atom": 2.5, "centre_eV": -4.63, "lower_mark_eV": -9.7, "upper_mark_eV": -1.4}}, "states_at_the_fermi_level_per_eV_per_atom": 0.22, "mean_states_per_eV_per_atom_in_ranges_from_the_fermi_level": {"−1.5 to 0 eV": 0.47, "−0.3 to 0 eV": 0.29, "0 to 0.3 eV": 0.28, "0 to 1.5 eV": 0.32}, "shares_at_the_fermi_level_percent": {"Fe 3d": 45, "W 5d": 27, "B 2p": 24, "the rest": 4}, "states_at_the_fermi_level_per_eV_per_atom_of_its_element": {"W 5d": 0.35, "Fe 3d": 0.6, "B 2p": 0.079}}, "ground_state": {"method": "r²SCAN", "program": "our DFT code", "energy_above_hull_meV_per_atom": 113, "magnetic_order": "antiferromagnetic"}, "notes_on_the_results": {"notes": ["Within 1.5 eV of the Fermi level the density of states, per eV and atom and averaged over about 0.1 eV, is highest (0.89) at −1.35 eV. It stays above half of that from −1.63 to −0.98 eV, which reaches beyond those 1.5 eV. Within 1.5 eV of the Fermi level it is lowest (0.11) at +1.45 eV."]}, "run_times": {"this_property": ["Our DFT code, r²SCAN single point with density of states (12 atoms, 588 k-points, 3,380-point k-mesh for the density of states, spin-polarised): 25 s on 16 vCPUs (AMD EPYC)."]}}